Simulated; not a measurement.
{"material": "amorphous SiO₂/largely crystalline HfO₂ with an oxide layer of 75% Th and 25% Mg", "family": "dipole layers between amorphous silica and largely crystalline hafnia", "design": {"dopant": "Th", "codopant": "Mg", "share": 25}, "added_cations_1e14_per_cm2": {"Mg": 1.81, "Th": 5.44}, "method": "Learned potentials made this structure. NEP89 quenched the two films, and PET-MAD relaxed them, and then, with every mass set to 25 u, melted the middle of the stack at 5000 K, held it at 3200 K for 4.5 ps, cooled it to 1400 K in 9 ps and then to 100 K, and relaxed it. r²SCAN at 500 eV (PAW, Γ point, dipole correction) then relaxed it for up to 12 steps, towards 0.12 eV/Å. Atoms tagged 0 stayed where the potentials put them, and those tagged 2 moved as one body. The undoped stacks' and crystalline oxides' values were calculated beforehand in the DFT code, with the same PAW files. A threshold shift is the vacuum step of a blank, which is the same stack with a layer of HfO₂, less this stack's.", "check_against_measurements": "This method missed its check: for six elements, differences between mean shifts were 0.32 V off, where 0.25 was allowed and predicting no change gives 0.44. That supports a large change's direction, and not its size. The other quantities are unchecked. No measured shift was compared for Th.", "limits": "There is no silicon channel, gate metal or fixed charge, and the layer was put at the interface by hand. The potentials have no explicit long-range electrostatics. PET-MAD's energies favour large dipoles more than r²SCAN's do, so it probably exaggerates differences between layers. The slab's free faces can set its gap. The melt's height is fixed by an assumed volume for each oxide, which the added thickness mostly repeats.", "note": "This is one small glass. Its step scatters from glass to glass by 0.6 to 1.2 V, depending on the layer, so only the mean of many is a prediction. A state's shares are as the DFT code divides it among the atoms, and another division would give other shares.", "zero_of_the_shifts": "The blank only adds HfO₂ to HfO₂, which should shift nothing, yet its vacuum step lies 0.26 ± 0.05 V from that of the stack with no layer, for an unknown cause. So the zero of these shifts is unsure by about that much, and those from the blank were mostly more negative than the measured ones.", "threshold_shift_of_all_cells_V": {"mean": -0.426, "standard_error": 0.066, "cells": 126, "mean_from_the_stack_with_no_layer": -0.151}, "r2SCAN": {"vacuum_step_hafnia_less_silica_eV": 0.64, "slab_gap_eV": 3.322, "highest_filled_state_shares": {"O": 0.92, "Si": 0.0, "Hf": 0.03, "Mg": 0.0, "Th": 0.05}, "lowest_empty_state_shares": {"O": 0.69, "Si": 0.23, "Hf": 0.0, "Mg": 0.05, "Th": 0.02}, "threshold_shift_V": -2.184, "largest_force_left_eV_per_angstrom": 0.191, "dopants": {"Mg": {"effective_coordination_number": 3.47, "oxygen_bond_angstrom": 1.961, "share_of_its_oxygens_on_Si": 1.0, "share_of_its_oxygens_on_Hf": 0.0}, "Th": {"effective_coordination_number": 5.43, "oxygen_bond_angstrom": 2.335, "share_of_its_oxygens_on_Si": 0.35, "share_of_its_oxygens_on_Hf": 0.54}}, "Si_O_Si_bridges": 42, "oxygens_on_one_Si": 12, "O_O_bonds": 0}, "structure_from_the_learned_potentials": {"cell_angstrom": [10.5, 10.5, 29.0], "elements": "O Si Si Si O O O Si O O O O O O O Si O O Si Si O O Si O O Si O O Si O Si O Si O Si O O O Si O O O O O Si Si O O O Si O O O O Si O O Si O O O O O Si O Si O Si Si Si O O O O O Hf O Hf O O Hf Hf Hf Hf Hf O O O Hf O O O O Hf O Hf O O O O O O O O O O O O O Hf O Hf Hf O Hf Hf O O O O Hf Hf O O O Hf O O Hf O Hf Hf Hf O O O Hf O O O O Hf O O O Mg O O Th Mg O O O O Th O O Th Th O O Th O O O Th", "tags": "1110101001101010110001001000111010000111111011110110101010000101001110101111211111112121212222212212122212221221222111112111222111222211221221211111111111111111111111", "positions_angstrom": [[4.187, 1.122, 13.601], [6.231, 8.556, 10.161], [3.473, 8.428, 11.409], [6.634, 8.382, 7.264], [7.953, 4.544, 13.501], [3.826, 2.789, 8.579], [3.938, 7.225, 12.361], [9.465, 2.589, 8.032], [0.504, 2.255, 7.568], [5.759, 5.969, 13.554], [9.923, 8.126, 10.535], [0.215, 10.23, 7.526], [4.765, 9.062, 10.607], [9.564, 5.928, 5.845], [7.379, 9.0, 11.231], [0.152, 10.073, 5.89], [1.589, 5.721, 12.279], [6.596, 4.7, 11.279], [8.408, 1.641, 5.595], [4.251, 2.934, 7.039], [5.741, 6.997, 7.266], [2.922, 3.376, 13.653], [5.97, 5.375, 7.187], [7.142, 5.053, 6.123], [6.121, 6.953, 10.107], [5.689, 0.572, 5.857], [8.088, 7.968, 6.721], [10.138, 7.206, 8.155], [0.401, 2.148, 10.46], [5.631, 3.273, 13.195], [6.922, 5.564, 9.981], [8.391, 1.663, 7.23], [3.26, 3.402, 10.01], [6.766, 9.087, 8.706], [2.854, 0.858, 5.903], [1.548, 0.157, 5.231], [4.211, 0.313, 5.187], [1.024, 0.721, 9.787], [9.899, 6.699, 9.641], [9.078, 6.239, 15.293], [3.949, 2.676, 11.276], [9.034, 7.947, 13.017], [1.63, 3.132, 10.192], [4.683, 4.481, 6.74], [9.673, 1.038, 12.973], [4.38, 6.84, 13.886], [2.508, 9.528, 12.02], [9.522, 2.427, 9.653], [3.076, 2.492, 5.978], [8.99, 4.681, 14.785], [0.645, 5.752, 9.933], [6.43, 4.784, 8.623], [8.502, 5.959, 9.906], [9.149, 4.119, 7.635], [6.466, 4.651, 12.906], [2.651, 0.53, 7.513], [0.114, 2.164, 12.042], [9.586, 7.378, 6.622], [9.504, 0.503, 5.197], [8.792, 3.213, 5.196], [6.974, 1.133, 5.006], [6.383, 10.34, 14.97], [6.045, 9.573, 6.351], [4.137, 2.579, 12.933], [5.433, 1.809, 6.894], [8.686, 4.574, 6.142], [8.255, 1.538, 13.405], [8.912, 8.796, 11.701], [2.033, 6.007, 10.773], [1.196, 0.878, 8.147], [0.021, 4.459, 14.312], [10.424, 8.464, 5.724], [1.598, 2.545, 20.325], [4.898, 1.236, 16.526], [5.01, 2.567, 20.191], [0.033, 10.413, 15.999], [10.256, 1.185, 22.178], [3.259, 3.928, 19.818], [3.351, 7.836, 18.317], [8.474, 2.537, 20.307], [5.108, 1.189, 18.585], [10.25, 3.737, 19.901], [10.271, 9.014, 19.819], [6.874, 9.197, 19.895], [6.756, 4.964, 23.567], [1.359, 5.01, 19.603], [5.007, 8.916, 23.931], [8.55, 7.851, 20.352], [5.008, 7.548, 22.461], [3.439, 5.303, 18.119], [3.252, 3.713, 21.981], [6.756, 6.431, 22.172], [10.259, 3.713, 21.984], [10.256, 4.962, 23.57], [3.254, 1.184, 22.176], [8.564, 1.211, 18.485], [5.003, 3.666, 23.932], [1.509, 8.912, 23.933], [6.758, 7.047, 16.178], [10.255, 6.432, 22.177], [4.944, 7.79, 20.385], [1.508, 3.666, 23.944], [1.505, 0.855, 23.993], [8.506, 0.859, 23.992], [1.562, 7.761, 20.293], [8.502, 6.11, 23.99], [6.763, 3.711, 21.984], [5.007, 0.857, 23.985], [4.973, 5.081, 20.188], [5.006, 2.298, 22.46], [6.763, 8.961, 21.978], [1.602, 1.211, 18.531], [1.505, 7.547, 22.458], [1.505, 6.109, 23.991], [8.507, 7.549, 22.459], [1.677, 6.646, 18.453], [8.702, 4.927, 19.433], [9.471, 8.715, 15.659], [1.665, 8.972, 15.396], [3.171, 2.692, 18.225], [10.256, 10.209, 23.564], [3.3, 9.215, 19.876], [4.787, 8.26, 14.551], [6.863, 2.52, 18.224], [3.258, 6.433, 22.176], [6.758, 10.212, 23.563], [10.258, 8.962, 21.977], [10.35, 7.569, 18.321], [6.778, 3.901, 19.744], [6.462, 5.196, 18.204], [1.505, 2.3, 22.467], [8.508, 2.302, 22.465], [3.255, 10.209, 23.563], [8.511, 3.667, 23.942], [10.333, 2.456, 18.389], [6.668, 7.792, 18.514], [3.255, 4.961, 23.568], [6.76, 1.183, 22.173], [1.732, 1.043, 16.443], [5.008, 6.109, 23.994], [8.509, 8.916, 23.934], [5.035, 6.551, 18.781], [3.255, 8.961, 21.976], [1.516, 10.284, 20.023], [2.426, 7.582, 10.388], [1.201, 3.919, 12.951], [6.794, 0.041, 18.299], [1.241, 5.975, 16.58], [6.895, 2.048, 15.412], [0.97, 9.472, 10.916], [9.699, 10.26, 11.801], [8.346, 3.84, 15.983], [5.124, 3.772, 15.787], [3.237, 6.087, 14.727], [3.173, 4.094, 16.08], [8.653, 10.327, 19.974], [0.169, 0.607, 14.111], [3.777, 10.274, 15.351], [8.308, 6.403, 17.653], [10.399, 10.368, 18.103], [5.062, 10.301, 20.126], [0.69, 7.088, 14.767], [3.369, 0.052, 18.287], [8.74, 1.003, 16.419], [3.227, 5.03, 10.149], [7.323, 8.39, 14.742]]}, "structure_after_r2SCAN": {"cell_angstrom": [10.5, 10.5, 29.0], "elements": "O Si Si Si O O O Si O O O O O O O Si O O Si Si O O Si O O Si O O Si O Si O Si O Si O O O Si O O O O O Si Si O O O Si O O O O Si O O Si O O O O O Si O Si O Si Si Si O O O O O Hf O Hf O O Hf Hf Hf Hf Hf O O O Hf O O O O Hf O Hf O O O O O O O O O O O O O Hf O Hf Hf O Hf Hf O O O O Hf Hf O O O Hf O O Hf O Hf Hf Hf O O O Hf O O O O Hf O O O Mg O O Th Mg O O O O Th O O Th Th O O Th O O O Th", "tags": "1110101001101010110001001000111010000111111011110110101010000101001110101111211111112121212222212212122212221221222111112111222111222211221221211111111111111111111111", "positions_angstrom": [[4.535, 0.846, 13.526], [6.336, 8.545, 10.186], [3.607, 8.416, 11.514], [6.634, 8.382, 7.264], [8.194, 4.308, 13.516], [3.826, 2.789, 8.579], [4.088, 7.404, 12.663], [9.465, 2.589, 8.032], [0.504, 2.255, 7.568], [5.971, 5.726, 13.352], [10.009, 8.063, 10.584], [0.215, 10.23, 7.526], [4.877, 9.008, 10.66], [9.564, 5.928, 5.845], [7.521, 9.152, 11.094], [0.152, 10.073, 5.89], [1.83, 5.569, 12.35], [6.897, 4.539, 11.209], [8.408, 1.641, 5.595], [4.251, 2.934, 7.039], [5.741, 6.997, 7.266], [3.292, 3.114, 13.686], [5.97, 5.375, 7.187], [7.142, 5.053, 6.123], [6.312, 6.928, 10.185], [5.689, 0.572, 5.857], [8.088, 7.968, 6.721], [10.138, 7.206, 8.155], [0.447, 2.113, 10.458], [5.915, 3.014, 12.974], [7.055, 5.512, 9.972], [8.391, 1.663, 7.23], [3.33, 3.307, 10.05], [6.766, 9.087, 8.706], [2.854, 0.858, 5.903], [1.548, 0.157, 5.231], [4.211, 0.313, 5.187], [1.039, 0.69, 9.766], [10.008, 6.672, 9.654], [9.697, 5.951, 15.124], [4.011, 2.472, 11.244], [8.813, 7.829, 12.953], [1.684, 3.096, 10.201], [4.683, 4.481, 6.74], [9.99, 0.902, 13.054], [4.778, 6.656, 13.962], [2.6, 9.554, 11.945], [9.565, 2.421, 9.654], [3.076, 2.492, 5.978], [9.389, 4.41, 14.655], [0.791, 5.777, 9.97], [6.43, 4.784, 8.623], [8.634, 5.874, 9.819], [9.149, 4.119, 7.635], [6.736, 4.404, 12.836], [2.651, 0.53, 7.513], [0.282, 2.025, 12.034], [9.586, 7.378, 6.622], [9.504, 0.503, 5.197], [8.792, 3.213, 5.196], [6.974, 1.133, 5.006], [6.791, 10.098, 15.017], [6.045, 9.573, 6.351], [4.44, 2.302, 12.873], [5.433, 1.809, 6.894], [8.686, 4.574, 6.142], [8.599, 1.41, 13.55], [8.946, 8.76, 11.713], [2.187, 5.923, 10.833], [1.196, 0.878, 8.147], [0.324, 3.932, 14.17], [10.424, 8.464, 5.724], [2.281, 1.95, 20.283], [5.43, 1.052, 16.561], [5.731, 1.99, 20.148], [0.678, 10.08, 15.902], [10.982, 0.583, 22.121], [3.955, 3.384, 19.813], [4.034, 7.248, 18.268], [9.184, 1.941, 20.248], [5.793, 0.64, 18.566], [10.946, 3.172, 19.864], [10.966, 8.424, 19.739], [7.576, 8.603, 19.837], [7.482, 4.362, 23.509], [2.058, 4.438, 19.607], [5.733, 8.314, 23.874], [9.28, 7.27, 20.296], [5.733, 6.946, 22.403], [4.117, 4.733, 18.098], [3.977, 3.112, 21.923], [7.482, 5.83, 22.115], [10.985, 3.111, 21.926], [10.981, 4.36, 23.512], [3.98, 0.582, 22.118], [9.264, 0.654, 18.437], [5.729, 3.065, 23.874], [2.234, 8.311, 23.875], [7.391, 6.478, 16.146], [10.981, 5.83, 22.119], [5.661, 7.212, 20.318], [2.234, 3.064, 23.886], [2.231, 0.253, 23.936], [9.232, 0.257, 23.935], [2.26, 7.173, 20.233], [9.228, 5.509, 23.933], [7.489, 3.109, 21.926], [5.733, 0.255, 23.928], [5.678, 4.517, 20.158], [5.732, 1.696, 22.402], [7.489, 8.359, 21.92], [2.29, 0.676, 18.506], [2.231, 6.945, 22.401], [2.23, 5.507, 23.933], [9.232, 6.948, 22.401], [2.363, 6.057, 18.436], [9.392, 4.337, 19.375], [10.197, 8.378, 15.515], [2.312, 8.675, 15.347], [3.819, 2.158, 18.246], [10.982, 9.608, 23.506], [4.0, 8.634, 19.805], [5.381, 7.895, 14.801], [7.556, 1.964, 18.169], [3.983, 5.831, 22.119], [7.484, 9.611, 23.505], [10.984, 8.36, 21.919], [11.076, 7.034, 18.201], [7.482, 3.329, 19.723], [7.136, 4.591, 18.178], [2.231, 1.698, 22.41], [9.234, 1.7, 22.408], [3.981, 9.607, 23.505], [9.237, 3.065, 23.885], [11.028, 1.922, 18.332], [7.393, 7.202, 18.465], [3.981, 4.36, 23.51], [7.485, 0.582, 22.116], [2.409, 0.73, 16.365], [5.733, 5.507, 23.936], [9.235, 8.314, 23.876], [5.737, 5.975, 18.719], [3.981, 8.359, 21.918], [2.225, 9.7, 19.94], [2.661, 7.459, 10.512], [1.621, 3.66, 12.903], [7.46, -0.533, 18.22], [1.863, 5.303, 16.584], [7.404, 1.791, 15.557], [1.038, 9.446, 10.944], [9.857, 10.135, 11.899], [8.852, 3.687, 15.998], [5.697, 3.49, 15.603], [3.66, 5.808, 14.748], [3.742, 3.51, 16.113], [9.351, 9.732, 19.879], [0.597, 0.436, 14.068], [4.335, 9.99, 15.373], [8.963, 5.729, 17.535], [11.099, 9.868, 18.003], [5.743, 9.722, 20.065], [1.385, 6.685, 14.877], [4.065, -0.515, 18.165], [9.348, 0.567, 16.377], [3.357, 4.924, 10.211], [7.874, 8.18, 15.044]]}, "run_times": ["melt and quench of 2 cells with the learned potential PET-MAD, 64 runs (166 atoms): 3,061 to 6,061 s each on 4 vCPUs (AMD EPYC, Intel Xeon).", "r²SCAN relaxation, 127 runs (166 atoms): 162 to 914 s each on 16 vCPUs (AMD EPYC, Intel Xeon).", "HSE06 single point, 4 runs (166 atoms): 492 to 948 s each on 16 vCPUs (AMD EPYC, Intel Xeon)."]}